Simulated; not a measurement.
{"formula": "Sr3Fe2O5", "space_group": "Immm", "property": "surface energy and band edges", "of": {"face": "(1 0 1)", "termination": "half a plane of Sr, with Sr at 0.65 Å and O at 1.06 Å beneath it as cut"}, "method": {"name": "r²SCAN+U (U = 2.5 eV on Fe) on a slab, with HSE06 for the band edges that are marked so", "program": "dft", "known_error": "Magnets with a gap are untested, and on ten faces of other crystals ionisation energies were on average 0.8 eV too low in r²SCAN and 0.4 eV off in HSE06, and up to 1.7 and 1.1 too low. No slab in those tests had a U."}, "notes": ["The slab was started in the crystal's magnetic order, and no other was tried at the face.", "The band edges are the crystal's own, and leave out the face's states in the gap.", "The moments are sizes, for each element's outermost atoms, however deep those lie. Each is within a sphere whose radius is about 0.4 of its atom's shortest bond, so a change in that bond at the face changes the value by that alone.", "The cut leaves half of one plane on each side, and a face that ends in a whole plane can have very different values.", "The cut breaks 23.7 Sr–O (2.61 to 2.66 Å) bonds per nm², for the two new faces together.", "In the slab's middle, the orbitals that have a U started from the crystal's own filling. Near its faces they went on from a thinner slab's, which had started from that too. The free atoms were slightly shaken. The outer ions' other fillings weren't searched, and one may lie lower.", "The slab is bare and stoichiometric. A learned potential (PET-OMat) chose its cut and starting positions, from which r²SCAN+U relaxed it, with its middle held. A reconstruction may have been missed.", "The remaining notes are on the crystal's structure and ground state.", "In our tests on oxides, the gap in r²SCAN with a U missed measured ones by 0.5 eV on average, and was about as often too wide as too narrow.", "r²SCAN+U can choose the wrong magnetic order, or give one to a crystal that really has none."], "caution": "Some of these results are doubtful; see the notes after them.", "structure": {"cell": {"a": 3.502, "b": 3.971, "c": 20.945}, "sites": [["Sr", "2a", 0, 0, 0], ["Sr", "4i", 0, 0, 0.1878], ["Fe", "4i", 0, 0, 0.4036], ["O", "2c", 0.5, 0.5, 0], ["O", "4i", 0, 0, 0.3073], ["O", "4j", 0.5, 0, 0.0955]], "relaxed_in": "r²SCAN+U (U = 2.5 eV on Fe)", "starting_structure": "a calculated one from the Materials Project", "slab": {"atoms": 100, "thickness_A": 17.3, "surface_cell": {"a": 7.94, "b": 10.8, "gamma": 100.6}}}, "values": {"surface_energy_J_per_m2": 1.19, "ionisation_energy_eV": 1.87, "electron_affinity_eV": 0.42, "ionisation_energy_hse06_eV": 2.43, "electron_affinity_hse06_eV": 0.2, "gap_at_face_eV": 0.73, "empty_surface_states_below_conduction_bottom_eV": 0.72, "tensile_surface_stress_averaged_over_directions_N_per_m": 0.0, "outer_atoms_move_out_from_slab_middle_A": {"Sr": -0.28}, "moment_within_spheres_of_topmost_atoms_μB": {"Fe": 3.34}, "their_moment_within_spheres_in_the_crystal_μB": {"Fe": 3.37}}, "ground_state": {"method": "r²SCAN+U", "program": "dft", "energy_above_hull_meV_per_atom": 15, "magnetic_order": "antiferromagnetic"}, "notes_on_the_results": {"notes": ["Those differ slightly, which adds to the error of any difference between the runs, and can by itself fail a check.", "The lowest of the face's empty states lies only 1.14 eV under the vacuum level, and so may reach well outside the face.", "In HSE06 the crystal and the slab may have their open shells in different states, so its band edges are less sure.", "Another cut of this face gives 1.23 J/m².", "The remaining notes are on the crystal's structure and ground state.", "The lowest calculated mixture of competing phases rests on the fitted energy of Fe, with which that metal's compounds are usually off by 0.1 eV for each of its atoms, and seldom by over 0.3. Alloys and other metal-rich compounds of Fe are left out in r²SCAN+U, and one of them might lower the mixture."]}, "run_times": {"this_property": ["The learned potential PET-OMat, first guess at the structure, which DFT may not use (20 atoms): 10 s on 4 vCPUs (Intel Xeon).", "The learned potential PET-OMat, screening and relaxations of candidate slabs, 4 runs: from 50 s (at most 96 atoms, 1 face) to 6.8 min (at most 200 atoms, 4 faces) on 16 vCPUs, summing to 11 min.", "r²SCAN+U relaxation in a fixed cell, 13 runs (spin-polarised): from 29 s (20 atoms, 42 k-points, 5 steps) to 6.7 min (100 atoms, 6 k-points, cell with vacuum, 6 steps) on 16 vCPUs (AMD EPYC), summing to 33 min.", "r²SCAN+U single point, 16 runs (spin-polarised): from 12 s (20 atoms, 48 k-points) to 4.8 min (100 atoms, 12 k-points, cell with vacuum) on 16 vCPUs (AMD EPYC), summing to 21 min.", "r²SCAN+U single point, 3 runs (20 atoms, spin-polarised): from 26 s (9 k-points, cell with vacuum) to 27 s (42 k-points) on 4 vCPUs (AMD EPYC), summing to 79 s.", "r²SCAN+U single point with band energies, 5 runs (spin-polarised, cell with vacuum): from 3.3 min (40 atoms, 16 k-points, bands at 38 k-points) to 7.3 min (100 atoms, 12 k-points, bands at 17 k-points) on 16 vCPUs (AMD EPYC), summing to 30 min.", "r²SCAN+U single point with band energies (20 atoms, 32 k-points, bands at 1 k-point, spin-polarised): 25 s on 4 vCPUs (AMD EPYC).", "HSE06 single point with band energies (20 atoms, 32 k-points, bands at 4 k-points, spin-polarised): 36 s on 16 vCPUs (AMD EPYC 9R45).", "HSE06 single point (20 atoms, 9 k-points, spin-polarised, cell with vacuum): 13 min on 16 vCPUs (AMD EPYC).", "HSE06 single point, 2 runs (60 atoms, spin-polarised, cell with vacuum): 91 min (4 k-points) and 95 min (6 k-points) on 32 vCPUs (AMD EPYC).", "HSE06 single point, unfinished, 2 runs (60 atoms, 4 k-points, spin-polarised, cell with vacuum): 6.7 to 10 h each on 16 vCPUs (AMD EPYC).", "r²SCAN+U relaxation in a fixed cell, with its SCF unconverged (60 atoms, 6 k-points, spin-polarised, cell with vacuum): 16 min on 16 vCPUs (AMD EPYC).", "r²SCAN+U relaxation in a fixed cell (60 atoms, 6 k-points, spin-polarised, cell with vacuum, 20 steps): 1.7 h on 32 vCPUs (AMD EPYC).", "HSE06 single point, with its SCF unconverged (60 atoms, 4 k-points, spin-polarised, cell with vacuum): 18 min on 16 vCPUs (AMD EPYC).", "Together these used 458 vCPU-hours.", "These runs were for 5 cuts of its faces together."]}}